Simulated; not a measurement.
{"series": "Quadrupole couplings: pairs of H in oxygen vacancies in amorphous Ga–Zn oxides", "what_changes": "Zn's share of the cations, and the rate of cooling where the members' names differ in it", "about": "These values are gathered from the members' own records, and the series may have further members that aren't given here. A pair of members is compared in the methods that have both. The methods disagree on it if two put it in opposite orders, each by more than any stated margin, and it's otherwise too close to tell if one is within that margin. Signs are counted likewise. A percentage is null where the mean size is within the margin. Agreement between methods doesn't show that they're right.", "quantities": [{"quantity": "the mean over a film of the size of ²H's C_Q at a hydroxyl's H at charge +2, in MHz", "methods_and_checks": ["Plane-wave PAW DFT in VASP 6.6.1, with the potentials In_d, Ga_d_GW, Zn, O and H, at 450 eV, in a periodic amorphous cell of about 72 metal atoms, made self-consistent at the one k-point (¼, ¼, ¼). Each run begins with a rough one in PBEsol, which in a charged cell gives a BRMIX warning, as it starts from neutral atoms. Every run is a single point at a structure that r²SCAN relaxed in our DFT code, in a cell that a learned potential had quenched. A defect's structure is a minimum from a search about one site. It needn't be the lowest there, nor its charge the stable one. The cell has one defect for about 100 O, and a uniform background cancels any charge. Its O are matched to the perfect film's by the least movement, which also names any vacant site, and a distance from the defect is from the nearest of that site and its H. r²SCAN and LAK are meta-GGAs, and HSE06 is a screened hybrid. A quadrupole coupling, as NMR sees it, is C_Q = eQV_zz/h, where V_zz is the largest principal value in size of the electric field gradient at the nucleus, with the atoms at rest and no spin. η is that tensor's asymmetry, from 0 to 1, and near 1 the sign of C_Q means little. Q is 2.85783 for ²H, −25.58 for ¹⁷O, 772 for ¹¹⁵In, 107 for ⁷¹Ga and 122 for ⁶⁷Zn, in mb (Pyykkö, Mol. Phys. 116, 1328, 2018), the last good to 8%. The cores are frozen, so their polarisation is left out. The atoms described are any H, any hydroxyl's O, the nearest metal to any H on metal and, where electrons are trapped, the nearby metal or pair of metals whose spheres gain most s electrons in r²SCAN. Beside an H, those must also match the metals that hold the electrons in our DFT code. If that leaves no O or no metal, the most changed one is added, which is that within 4 Å whose 1s level the defect moves most, up or down. In, Ga and Zn count as bonded to O within 2.65, 2.35 and 2.5 Å, and to H within 2.45, 2.2 and 2.25, and H to O within 1.3. Against PySCF's r²SCAN with all electrons in 11 small molecules, the gradients at In, Ga and Zn were on average 10 to 12% too small with the usual potentials, and 2 to 4% with semicore ones, which free the next s and p shells. With either they were about 4% too small at O, and 3% too large at H. In four cells of amorphous InGaZnO₄, semicore potentials raised In's by 10%, Ga's by 9% and Zn's by 4%. No value here is corrected for that. In five defects' cells with the usual potentials, a cutoff of 600 eV or four k-points moved an element's in r²SCAN by under 1% on average. No larger cell was tried, and no second code has repeated a film. Against seven measured couplings of Zn, Ga and O in crystalline oxides and hydroxides, r²SCAN's median miss was 20%, which misses our bar of 15%, LAK's 20% and HSE06's 18%. r²SCAN's were 20 to 26% too small at three Ga, 43% at the one Zn, and up to 17% too large at three O. With semicore potentials, which we tried afterwards, its median miss was 18%. We found none at In or H, or in a film. Sites with no such form, which can be most of them, give no value. Two sites that lead to one form count once, and a quantity is over those that have it in all its methods. The methods share their atoms, so they can agree on a difference that is only the sample's scatter."], "members": [{"member": "In:Ga:Zn = 0:1:0, cooled at 10 K/ps", "note": "Over 8 values, with a standard error of about 0.018.", "r²SCAN": 0.205, "LAK": 0.203, "HSE06": 0.205}, {"member": "In:Ga:Zn = 0:5:1, cooled at 10 K/ps", "note": "Over 8 values, with a standard error of about 0.024.", "r²SCAN": 0.21, "LAK": 0.209, "HSE06": 0.21}, {"member": "In:Ga:Zn = 0:2:1, cooled at 10 K/ps", "note": "Over 8 values, with a standard error of about 0.014. In 4, the form leaves a lasting rearrangement of the film.", "r²SCAN": 0.251, "LAK": 0.251, "HSE06": 0.252}, {"member": "In:Ga:Zn = 0:1:1, cooled at 10 K/ps", "note": "Over 8 values, with a standard error of about 0.006. In 2, the form leaves a lasting rearrangement of the film.", "r²SCAN": 0.269, "LAK": 0.269, "HSE06": 0.27}, {"member": "In:Ga:Zn = 0:1:2, cooled at 30 K/ps", "note": "Over 7 values, with a standard error of about 0.022. In 1, the form leaves a lasting rearrangement of the film.", "r²SCAN": 0.229, "LAK": 0.228, "HSE06": 0.23}, {"member": "In:Ga:Zn = 0:1:5, cooled at 30 K/ps", "note": "Over 7 values, with a standard error of about 0.014. In 1, the form leaves a lasting rearrangement of the film.", "r²SCAN": 0.276, "LAK": 0.276, "HSE06": 0.278}], "agreement": {"margin": 0.034, "all methods": {"on_each_member's_sign": {"agree": 6, "disagree": 0}, "on_each_pair's_order": {"agree": 8, "disagree": 0, "too_close_to_tell": 7}}, "LAK against r²SCAN": {"on_each_member's_sign": {"agree": 6, "disagree": 0}, "on_each_pair's_order": {"agree": 8, "disagree": 0, "too_close_to_tell": 7}, "mean_difference": -0.000667, "mean_absolute_difference_as_percent_of_the_mean_size": 0.3, "mean_absolute_difference_in_changes_between_members_as_percent_of_their_mean_size": 2.5}, "HSE06 against r²SCAN": {"on_each_member's_sign": {"agree": 6, "disagree": 0}, "on_each_pair's_order": {"agree": 8, "disagree": 0, "too_close_to_tell": 7}, "mean_difference": 0.000833, "mean_absolute_difference_as_percent_of_the_mean_size": 0.3, "mean_absolute_difference_in_changes_between_members_as_percent_of_their_mean_size": 2.3}}}, {"quantity": "the mean over a film of the size of ²H's C_Q at an H on metal at charge +2, in MHz", "methods_and_checks": ["Plane-wave PAW DFT in VASP 6.6.1, with the potentials In_d, Ga_d_GW, Zn, O and H, at 450 eV, in a periodic amorphous cell of about 72 metal atoms, made self-consistent at the one k-point (¼, ¼, ¼). Each run begins with a rough one in PBEsol, which in a charged cell gives a BRMIX warning, as it starts from neutral atoms. Every run is a single point at a structure that r²SCAN relaxed in our DFT code, in a cell that a learned potential had quenched. A defect's structure is a minimum from a search about one site. It needn't be the lowest there, nor its charge the stable one. The cell has one defect for about 100 O, and a uniform background cancels any charge. Its O are matched to the perfect film's by the least movement, which also names any vacant site, and a distance from the defect is from the nearest of that site and its H. r²SCAN and LAK are meta-GGAs, and HSE06 is a screened hybrid. A quadrupole coupling, as NMR sees it, is C_Q = eQV_zz/h, where V_zz is the largest principal value in size of the electric field gradient at the nucleus, with the atoms at rest and no spin. η is that tensor's asymmetry, from 0 to 1, and near 1 the sign of C_Q means little. Q is 2.85783 for ²H, −25.58 for ¹⁷O, 772 for ¹¹⁵In, 107 for ⁷¹Ga and 122 for ⁶⁷Zn, in mb (Pyykkö, Mol. Phys. 116, 1328, 2018), the last good to 8%. The cores are frozen, so their polarisation is left out. The atoms described are any H, any hydroxyl's O, the nearest metal to any H on metal and, where electrons are trapped, the nearby metal or pair of metals whose spheres gain most s electrons in r²SCAN. Beside an H, those must also match the metals that hold the electrons in our DFT code. If that leaves no O or no metal, the most changed one is added, which is that within 4 Å whose 1s level the defect moves most, up or down. In, Ga and Zn count as bonded to O within 2.65, 2.35 and 2.5 Å, and to H within 2.45, 2.2 and 2.25, and H to O within 1.3. Against PySCF's r²SCAN with all electrons in 11 small molecules, the gradients at In, Ga and Zn were on average 10 to 12% too small with the usual potentials, and 2 to 4% with semicore ones, which free the next s and p shells. With either they were about 4% too small at O, and 3% too large at H. In four cells of amorphous InGaZnO₄, semicore potentials raised In's by 10%, Ga's by 9% and Zn's by 4%. No value here is corrected for that. In five defects' cells with the usual potentials, a cutoff of 600 eV or four k-points moved an element's in r²SCAN by under 1% on average. No larger cell was tried, and no second code has repeated a film. Against seven measured couplings of Zn, Ga and O in crystalline oxides and hydroxides, r²SCAN's median miss was 20%, which misses our bar of 15%, LAK's 20% and HSE06's 18%. r²SCAN's were 20 to 26% too small at three Ga, 43% at the one Zn, and up to 17% too large at three O. With semicore potentials, which we tried afterwards, its median miss was 18%. We found none at In or H, or in a film. Sites with no such form, which can be most of them, give no value. Two sites that lead to one form count once, and a quantity is over those that have it in all its methods. The methods share their atoms, so they can agree on a difference that is only the sample's scatter."], "members": [{"member": "In:Ga:Zn = 0:1:0, cooled at 10 K/ps", "note": "Over 8 values, with a standard error of about 0.005.", "r²SCAN": 0.073, "LAK": 0.075, "HSE06": 0.075}, {"member": "In:Ga:Zn = 0:5:1, cooled at 10 K/ps", "note": "Over 8 values, with a standard error of about 0.005.", "r²SCAN": 0.085, "LAK": 0.088, "HSE06": 0.086}, {"member": "In:Ga:Zn = 0:2:1, cooled at 10 K/ps", "note": "Over 8 values, with a standard error of about 0.004. In 4, the form leaves a lasting rearrangement of the film.", "r²SCAN": 0.074, "LAK": 0.077, "HSE06": 0.076}, {"member": "In:Ga:Zn = 0:1:1, cooled at 10 K/ps", "note": "Over 8 values, with a standard error of about 0.006. In 2, the form leaves a lasting rearrangement of the film.", "r²SCAN": 0.074, "LAK": 0.077, "HSE06": 0.077}, {"member": "In:Ga:Zn = 0:1:2, cooled at 30 K/ps", "note": "Over 7 values, with a standard error of about 0.007. In 1, the form leaves a lasting rearrangement of the film.", "r²SCAN": 0.059, "LAK": 0.061, "HSE06": 0.06}, {"member": "In:Ga:Zn = 0:1:5, cooled at 30 K/ps", "note": "Over 7 values, with a standard error of about 0.005. In 1, the form leaves a lasting rearrangement of the film.", "r²SCAN": 0.056, "LAK": 0.058, "HSE06": 0.058}], "agreement": {"margin": 0.009, "all methods": {"on_each_member's_sign": {"agree": 6, "disagree": 0}, "on_each_pair's_order": {"agree": 10, "disagree": 0, "too_close_to_tell": 5}}, "LAK against r²SCAN": {"on_each_member's_sign": {"agree": 6, "disagree": 0}, "on_each_pair's_order": {"agree": 11, "disagree": 0, "too_close_to_tell": 4}, "mean_difference": 0.0025, "mean_absolute_difference_as_percent_of_the_mean_size": 3.6, "mean_absolute_difference_in_changes_between_members_as_percent_of_their_mean_size": 4.7}, "HSE06 against r²SCAN": {"on_each_member's_sign": {"agree": 6, "disagree": 0}, "on_each_pair's_order": {"agree": 10, "disagree": 0, "too_close_to_tell": 5}, "mean_difference": 0.00183, "mean_absolute_difference_as_percent_of_the_mean_size": 2.6, "mean_absolute_difference_in_changes_between_members_as_percent_of_their_mean_size": 6.8}}}, {"quantity": "the mean over a film of the size of ²H's C_Q at an H on metal at charge 0, in MHz", "methods_and_checks": ["Plane-wave PAW DFT in VASP 6.6.1, with the potentials In_d, Ga_d_GW, Zn, O and H, at 450 eV, in a periodic amorphous cell of about 72 metal atoms, made self-consistent at the one k-point (¼, ¼, ¼). Each run begins with a rough one in PBEsol, which in a charged cell gives a BRMIX warning, as it starts from neutral atoms. Every run is a single point at a structure that r²SCAN relaxed in our DFT code, in a cell that a learned potential had quenched. A defect's structure is a minimum from a search about one site. It needn't be the lowest there, nor its charge the stable one. The cell has one defect for about 100 O, and a uniform background cancels any charge. Its O are matched to the perfect film's by the least movement, which also names any vacant site, and a distance from the defect is from the nearest of that site and its H. r²SCAN and LAK are meta-GGAs, and HSE06 is a screened hybrid. A quadrupole coupling, as NMR sees it, is C_Q = eQV_zz/h, where V_zz is the largest principal value in size of the electric field gradient at the nucleus, with the atoms at rest and no spin. η is that tensor's asymmetry, from 0 to 1, and near 1 the sign of C_Q means little. Q is 2.85783 for ²H, −25.58 for ¹⁷O, 772 for ¹¹⁵In, 107 for ⁷¹Ga and 122 for ⁶⁷Zn, in mb (Pyykkö, Mol. Phys. 116, 1328, 2018), the last good to 8%. The cores are frozen, so their polarisation is left out. The atoms described are any H, any hydroxyl's O, the nearest metal to any H on metal and, where electrons are trapped, the nearby metal or pair of metals whose spheres gain most s electrons in r²SCAN. Beside an H, those must also match the metals that hold the electrons in our DFT code. If that leaves no O or no metal, the most changed one is added, which is that within 4 Å whose 1s level the defect moves most, up or down. In, Ga and Zn count as bonded to O within 2.65, 2.35 and 2.5 Å, and to H within 2.45, 2.2 and 2.25, and H to O within 1.3. Against PySCF's r²SCAN with all electrons in 11 small molecules, the gradients at In, Ga and Zn were on average 10 to 12% too small with the usual potentials, and 2 to 4% with semicore ones, which free the next s and p shells. With either they were about 4% too small at O, and 3% too large at H. In four cells of amorphous InGaZnO₄, semicore potentials raised In's by 10%, Ga's by 9% and Zn's by 4%. No value here is corrected for that. In five defects' cells with the usual potentials, a cutoff of 600 eV or four k-points moved an element's in r²SCAN by under 1% on average. No larger cell was tried, and no second code has repeated a film. Against seven measured couplings of Zn, Ga and O in crystalline oxides and hydroxides, r²SCAN's median miss was 20%, which misses our bar of 15%, LAK's 20% and HSE06's 18%. r²SCAN's were 20 to 26% too small at three Ga, 43% at the one Zn, and up to 17% too large at three O. With semicore potentials, which we tried afterwards, its median miss was 18%. We found none at In or H, or in a film. Sites with no such form, which can be most of them, give no value. Two sites that lead to one form count once, and a quantity is over those that have it in all its methods. The methods share their atoms, so they can agree on a difference that is only the sample's scatter."], "members": [{"member": "In:Ga:Zn = 0:1:0, cooled at 10 K/ps", "note": "Over 16 values, with a standard error of about 0.004.", "r²SCAN": 0.078, "LAK": 0.081, "HSE06": 0.08}, {"member": "In:Ga:Zn = 0:5:1, cooled at 10 K/ps", "note": "Over 16 values, with a standard error of about 0.005. In 2, the form leaves a lasting rearrangement of the film.", "r²SCAN": 0.075, "LAK": 0.078, "HSE06": 0.077}, {"member": "In:Ga:Zn = 0:2:1, cooled at 10 K/ps", "note": "Over 16 values, with a standard error of about 0.003.", "r²SCAN": 0.078, "LAK": 0.082, "HSE06": 0.08}, {"member": "In:Ga:Zn = 0:1:1, cooled at 10 K/ps", "note": "Over 16 values, with a standard error of about 0.005. In 6, the form leaves a lasting rearrangement of the film.", "r²SCAN": 0.071, "LAK": 0.074, "HSE06": 0.073}, {"member": "In:Ga:Zn = 0:1:2, cooled at 30 K/ps", "note": "Over 14 values, with a standard error of about 0.005. In 6, the form leaves a lasting rearrangement of the film.", "r²SCAN": 0.066, "LAK": 0.068, "HSE06": 0.067}, {"member": "In:Ga:Zn = 0:1:5, cooled at 30 K/ps", "note": "Over 16 values, with a standard error of about 0.004. In 10, the form leaves a lasting rearrangement of the film. In 2, the form lies over another that a wider search found at its site.", "r²SCAN": 0.061, "LAK": 0.063, "HSE06": 0.063}], "agreement": {"margin": 0.007, "all methods": {"on_each_member's_sign": {"agree": 6, "disagree": 0}, "on_each_pair's_order": {"agree": 7, "disagree": 0, "too_close_to_tell": 8}}, "LAK against r²SCAN": {"on_each_member's_sign": {"agree": 6, "disagree": 0}, "on_each_pair's_order": {"agree": 7, "disagree": 0, "too_close_to_tell": 8}, "mean_difference": 0.00283, "mean_absolute_difference_as_percent_of_the_mean_size": 4.0, "mean_absolute_difference_in_changes_between_members_as_percent_of_their_mean_size": 10.4}, "HSE06 against r²SCAN": {"on_each_member's_sign": {"agree": 6, "disagree": 0}, "on_each_pair's_order": {"agree": 7, "disagree": 0, "too_close_to_tell": 8}, "mean_difference": 0.00183, "mean_absolute_difference_as_percent_of_the_mean_size": 2.6, "mean_absolute_difference_in_changes_between_members_as_percent_of_their_mean_size": 4.0}}}, {"quantity": "the mean over a film of the size of ¹⁷O's C_Q at a hydroxyl's O at charge +2, in MHz", "methods_and_checks": ["Plane-wave PAW DFT in VASP 6.6.1, with the potentials In_d, Ga_d_GW, Zn, O and H, at 450 eV, in a periodic amorphous cell of about 72 metal atoms, made self-consistent at the one k-point (¼, ¼, ¼). Each run begins with a rough one in PBEsol, which in a charged cell gives a BRMIX warning, as it starts from neutral atoms. Every run is a single point at a structure that r²SCAN relaxed in our DFT code, in a cell that a learned potential had quenched. A defect's structure is a minimum from a search about one site. It needn't be the lowest there, nor its charge the stable one. The cell has one defect for about 100 O, and a uniform background cancels any charge. Its O are matched to the perfect film's by the least movement, which also names any vacant site, and a distance from the defect is from the nearest of that site and its H. r²SCAN and LAK are meta-GGAs, and HSE06 is a screened hybrid. A quadrupole coupling, as NMR sees it, is C_Q = eQV_zz/h, where V_zz is the largest principal value in size of the electric field gradient at the nucleus, with the atoms at rest and no spin. η is that tensor's asymmetry, from 0 to 1, and near 1 the sign of C_Q means little. Q is 2.85783 for ²H, −25.58 for ¹⁷O, 772 for ¹¹⁵In, 107 for ⁷¹Ga and 122 for ⁶⁷Zn, in mb (Pyykkö, Mol. Phys. 116, 1328, 2018), the last good to 8%. The cores are frozen, so their polarisation is left out. The atoms described are any H, any hydroxyl's O, the nearest metal to any H on metal and, where electrons are trapped, the nearby metal or pair of metals whose spheres gain most s electrons in r²SCAN. Beside an H, those must also match the metals that hold the electrons in our DFT code. If that leaves no O or no metal, the most changed one is added, which is that within 4 Å whose 1s level the defect moves most, up or down. In, Ga and Zn count as bonded to O within 2.65, 2.35 and 2.5 Å, and to H within 2.45, 2.2 and 2.25, and H to O within 1.3. Against PySCF's r²SCAN with all electrons in 11 small molecules, the gradients at In, Ga and Zn were on average 10 to 12% too small with the usual potentials, and 2 to 4% with semicore ones, which free the next s and p shells. With either they were about 4% too small at O, and 3% too large at H. In four cells of amorphous InGaZnO₄, semicore potentials raised In's by 10%, Ga's by 9% and Zn's by 4%. No value here is corrected for that. In five defects' cells with the usual potentials, a cutoff of 600 eV or four k-points moved an element's in r²SCAN by under 1% on average. No larger cell was tried, and no second code has repeated a film. Against seven measured couplings of Zn, Ga and O in crystalline oxides and hydroxides, r²SCAN's median miss was 20%, which misses our bar of 15%, LAK's 20% and HSE06's 18%. r²SCAN's were 20 to 26% too small at three Ga, 43% at the one Zn, and up to 17% too large at three O. With semicore potentials, which we tried afterwards, its median miss was 18%. We found none at In or H, or in a film. Sites with no such form, which can be most of them, give no value. Two sites that lead to one form count once, and a quantity is over those that have it in all its methods. The methods share their atoms, so they can agree on a difference that is only the sample's scatter."], "members": [{"member": "In:Ga:Zn = 0:1:0, cooled at 10 K/ps", "note": "Over 8 values, with a standard error of about 0.42.", "r²SCAN": 6.08, "LAK": 5.97, "HSE06": 6.2}, {"member": "In:Ga:Zn = 0:5:1, cooled at 10 K/ps", "note": "Over 8 values, with a standard error of about 0.49.", "r²SCAN": 6.2, "LAK": 6.09, "HSE06": 6.32}, {"member": "In:Ga:Zn = 0:2:1, cooled at 10 K/ps", "note": "Over 8 values, with a standard error of about 0.37. In 4, the form leaves a lasting rearrangement of the film.", "r²SCAN": 6.06, "LAK": 6.09, "HSE06": 6.14}, {"member": "In:Ga:Zn = 0:1:1, cooled at 10 K/ps", "note": "Over 8 values, with a standard error of about 0.34. In 2, the form leaves a lasting rearrangement of the film.", "r²SCAN": 6.42, "LAK": 6.42, "HSE06": 6.54}, {"member": "In:Ga:Zn = 0:1:2, cooled at 30 K/ps", "note": "Over 7 values, with a standard error of about 0.30. In 1, the form leaves a lasting rearrangement of the film.", "r²SCAN": 5.46, "LAK": 5.55, "HSE06": 5.56}, {"member": "In:Ga:Zn = 0:1:5, cooled at 30 K/ps", "note": "Over 7 values, with a standard error of about 0.26. In 1, the form leaves a lasting rearrangement of the film.", "r²SCAN": 6.11, "LAK": 6.43, "HSE06": 6.17}], "agreement": {"margin": 0.69, "all methods": {"on_each_member's_sign": {"agree": 6, "disagree": 0}, "on_each_pair's_order": {"agree": 1, "disagree": 0, "too_close_to_tell": 14}}, "LAK against r²SCAN": {"on_each_member's_sign": {"agree": 6, "disagree": 0}, "on_each_pair's_order": {"agree": 1, "disagree": 0, "too_close_to_tell": 14}, "mean_difference": 0.0367, "mean_absolute_difference_as_percent_of_the_mean_size": 1.8, "mean_absolute_difference_in_changes_between_members_as_percent_of_their_mean_size": null}, "HSE06 against r²SCAN": {"on_each_member's_sign": {"agree": 6, "disagree": 0}, "on_each_pair's_order": {"agree": 2, "disagree": 0, "too_close_to_tell": 13}, "mean_difference": 0.1, "mean_absolute_difference_as_percent_of_the_mean_size": 1.7, "mean_absolute_difference_in_changes_between_members_as_percent_of_their_mean_size": null}}}, {"quantity": "the mean over a film of the size of ¹⁷O's C_Q at the most changed O within 4 Å at charge 0, in MHz", "methods_and_checks": ["Plane-wave PAW DFT in VASP 6.6.1, with the potentials In_d, Ga_d_GW, Zn, O and H, at 450 eV, in a periodic amorphous cell of about 72 metal atoms, made self-consistent at the one k-point (¼, ¼, ¼). Each run begins with a rough one in PBEsol, which in a charged cell gives a BRMIX warning, as it starts from neutral atoms. Every run is a single point at a structure that r²SCAN relaxed in our DFT code, in a cell that a learned potential had quenched. A defect's structure is a minimum from a search about one site. It needn't be the lowest there, nor its charge the stable one. The cell has one defect for about 100 O, and a uniform background cancels any charge. Its O are matched to the perfect film's by the least movement, which also names any vacant site, and a distance from the defect is from the nearest of that site and its H. r²SCAN and LAK are meta-GGAs, and HSE06 is a screened hybrid. A quadrupole coupling, as NMR sees it, is C_Q = eQV_zz/h, where V_zz is the largest principal value in size of the electric field gradient at the nucleus, with the atoms at rest and no spin. η is that tensor's asymmetry, from 0 to 1, and near 1 the sign of C_Q means little. Q is 2.85783 for ²H, −25.58 for ¹⁷O, 772 for ¹¹⁵In, 107 for ⁷¹Ga and 122 for ⁶⁷Zn, in mb (Pyykkö, Mol. Phys. 116, 1328, 2018), the last good to 8%. The cores are frozen, so their polarisation is left out. The atoms described are any H, any hydroxyl's O, the nearest metal to any H on metal and, where electrons are trapped, the nearby metal or pair of metals whose spheres gain most s electrons in r²SCAN. Beside an H, those must also match the metals that hold the electrons in our DFT code. If that leaves no O or no metal, the most changed one is added, which is that within 4 Å whose 1s level the defect moves most, up or down. In, Ga and Zn count as bonded to O within 2.65, 2.35 and 2.5 Å, and to H within 2.45, 2.2 and 2.25, and H to O within 1.3. Against PySCF's r²SCAN with all electrons in 11 small molecules, the gradients at In, Ga and Zn were on average 10 to 12% too small with the usual potentials, and 2 to 4% with semicore ones, which free the next s and p shells. With either they were about 4% too small at O, and 3% too large at H. In four cells of amorphous InGaZnO₄, semicore potentials raised In's by 10%, Ga's by 9% and Zn's by 4%. No value here is corrected for that. In five defects' cells with the usual potentials, a cutoff of 600 eV or four k-points moved an element's in r²SCAN by under 1% on average. No larger cell was tried, and no second code has repeated a film. Against seven measured couplings of Zn, Ga and O in crystalline oxides and hydroxides, r²SCAN's median miss was 20%, which misses our bar of 15%, LAK's 20% and HSE06's 18%. r²SCAN's were 20 to 26% too small at three Ga, 43% at the one Zn, and up to 17% too large at three O. With semicore potentials, which we tried afterwards, its median miss was 18%. We found none at In or H, or in a film. Sites with no such form, which can be most of them, give no value. Two sites that lead to one form count once, and a quantity is over those that have it in all its methods. The methods share their atoms, so they can agree on a difference that is only the sample's scatter."], "members": [{"member": "In:Ga:Zn = 0:1:0, cooled at 10 K/ps", "note": "Over 8 values, with a standard error of about 0.24.", "r²SCAN": 5.67, "LAK": 5.33, "HSE06": 5.86}, {"member": "In:Ga:Zn = 0:5:1, cooled at 10 K/ps", "note": "Over 8 values, with a standard error of about 0.31. In 1, the form leaves a lasting rearrangement of the film.", "r²SCAN": 5.5, "LAK": 5.17, "HSE06": 5.67}, {"member": "In:Ga:Zn = 0:2:1, cooled at 10 K/ps", "note": "Over 8 values, with a standard error of about 0.54.", "r²SCAN": 3.91, "LAK": 3.67, "HSE06": 4.06}, {"member": "In:Ga:Zn = 0:1:1, cooled at 10 K/ps", "note": "Over 8 values, with a standard error of about 0.37. In 3, the form leaves a lasting rearrangement of the film.", "r²SCAN": 4.79, "LAK": 4.48, "HSE06": 4.95}, {"member": "In:Ga:Zn = 0:1:2, cooled at 30 K/ps", "note": "Over 7 values, with a standard error of about 0.38. In 3, the form leaves a lasting rearrangement of the film.", "r²SCAN": 3.28, "LAK": 3.08, "HSE06": 3.41}, {"member": "In:Ga:Zn = 0:1:5, cooled at 30 K/ps", "note": "Over 8 values, with a standard error of about 0.48. In 5, the form leaves a lasting rearrangement of the film. In 1, the form lies over another that a wider search found at its site.", "r²SCAN": 3.82, "LAK": 3.62, "HSE06": 3.92}], "agreement": {"margin": 0.76, "all methods": {"on_each_member's_sign": {"agree": 6, "disagree": 0}, "on_each_pair's_order": {"agree": 10, "disagree": 0, "too_close_to_tell": 5}}, "LAK against r²SCAN": {"on_each_member's_sign": {"agree": 6, "disagree": 0}, "on_each_pair's_order": {"agree": 10, "disagree": 0, "too_close_to_tell": 5}, "mean_difference": -0.27, "mean_absolute_difference_as_percent_of_the_mean_size": 6.0, "mean_absolute_difference_in_changes_between_members_as_percent_of_their_mean_size": 6.5}, "HSE06 against r²SCAN": {"on_each_member's_sign": {"agree": 6, "disagree": 0}, "on_each_pair's_order": {"agree": 10, "disagree": 0, "too_close_to_tell": 5}, "mean_difference": 0.15, "mean_absolute_difference_as_percent_of_the_mean_size": 3.3, "mean_absolute_difference_in_changes_between_members_as_percent_of_their_mean_size": 3.2}}}, {"quantity": "the mean over a film of the size of ⁷¹Ga's C_Q at the nearest metal to an H on metal at charge +2, in MHz", "methods_and_checks": ["Plane-wave PAW DFT in VASP 6.6.1, with the potentials In_d, Ga_d_GW, Zn, O and H, at 450 eV, in a periodic amorphous cell of about 72 metal atoms, made self-consistent at the one k-point (¼, ¼, ¼). Each run begins with a rough one in PBEsol, which in a charged cell gives a BRMIX warning, as it starts from neutral atoms. Every run is a single point at a structure that r²SCAN relaxed in our DFT code, in a cell that a learned potential had quenched. A defect's structure is a minimum from a search about one site. It needn't be the lowest there, nor its charge the stable one. The cell has one defect for about 100 O, and a uniform background cancels any charge. Its O are matched to the perfect film's by the least movement, which also names any vacant site, and a distance from the defect is from the nearest of that site and its H. r²SCAN and LAK are meta-GGAs, and HSE06 is a screened hybrid. A quadrupole coupling, as NMR sees it, is C_Q = eQV_zz/h, where V_zz is the largest principal value in size of the electric field gradient at the nucleus, with the atoms at rest and no spin. η is that tensor's asymmetry, from 0 to 1, and near 1 the sign of C_Q means little. Q is 2.85783 for ²H, −25.58 for ¹⁷O, 772 for ¹¹⁵In, 107 for ⁷¹Ga and 122 for ⁶⁷Zn, in mb (Pyykkö, Mol. Phys. 116, 1328, 2018), the last good to 8%. The cores are frozen, so their polarisation is left out. The atoms described are any H, any hydroxyl's O, the nearest metal to any H on metal and, where electrons are trapped, the nearby metal or pair of metals whose spheres gain most s electrons in r²SCAN. Beside an H, those must also match the metals that hold the electrons in our DFT code. If that leaves no O or no metal, the most changed one is added, which is that within 4 Å whose 1s level the defect moves most, up or down. In, Ga and Zn count as bonded to O within 2.65, 2.35 and 2.5 Å, and to H within 2.45, 2.2 and 2.25, and H to O within 1.3. Against PySCF's r²SCAN with all electrons in 11 small molecules, the gradients at In, Ga and Zn were on average 10 to 12% too small with the usual potentials, and 2 to 4% with semicore ones, which free the next s and p shells. With either they were about 4% too small at O, and 3% too large at H. In four cells of amorphous InGaZnO₄, semicore potentials raised In's by 10%, Ga's by 9% and Zn's by 4%. No value here is corrected for that. In five defects' cells with the usual potentials, a cutoff of 600 eV or four k-points moved an element's in r²SCAN by under 1% on average. No larger cell was tried, and no second code has repeated a film. Against seven measured couplings of Zn, Ga and O in crystalline oxides and hydroxides, r²SCAN's median miss was 20%, which misses our bar of 15%, LAK's 20% and HSE06's 18%. r²SCAN's were 20 to 26% too small at three Ga, 43% at the one Zn, and up to 17% too large at three O. With semicore potentials, which we tried afterwards, its median miss was 18%. We found none at In or H, or in a film. Sites with no such form, which can be most of them, give no value. Two sites that lead to one form count once, and a quantity is over those that have it in all its methods. The methods share their atoms, so they can agree on a difference that is only the sample's scatter."], "members": [{"member": "In:Ga:Zn = 0:1:0, cooled at 10 K/ps", "note": "Over 8 values, with a standard error of about 2.1.", "r²SCAN": 16.3, "LAK": 16.4, "HSE06": 16.9}, {"member": "In:Ga:Zn = 0:5:1, cooled at 10 K/ps", "note": "Over 8 values, with a standard error of about 2.6.", "r²SCAN": 19.9, "LAK": 19.9, "HSE06": 20.6}, {"member": "In:Ga:Zn = 0:2:1, cooled at 10 K/ps", "note": "Over 7 values, with a standard error of about 2.5. In 4, the form leaves a lasting rearrangement of the film.", "r²SCAN": 17.8, "LAK": 17.9, "HSE06": 18.4}, {"member": "In:Ga:Zn = 0:1:1, cooled at 10 K/ps", "note": "Over 7 values, with a standard error of about 2.1. In 2, the form leaves a lasting rearrangement of the film.", "r²SCAN": 16.5, "LAK": 16.5, "HSE06": 17.2}, {"member": "In:Ga:Zn = 0:1:2, cooled at 30 K/ps", "note": "Over 4 values, with a standard error of about 1.8.", "r²SCAN": 16.6, "LAK": 16.7, "HSE06": 17.3}, {"member": "In:Ga:Zn = 0:1:5, cooled at 30 K/ps", "note": "Over 4 values, with a standard error of about 1.4. In 1, the form leaves a lasting rearrangement of the film.", "r²SCAN": 9.9, "LAK": 9.8, "HSE06": 10.3}], "agreement": {"margin": 3.6, "all methods": {"on_each_member's_sign": {"agree": 6, "disagree": 0}, "on_each_pair's_order": {"agree": 5, "disagree": 0, "too_close_to_tell": 10}}, "LAK against r²SCAN": {"on_each_member's_sign": {"agree": 6, "disagree": 0}, "on_each_pair's_order": {"agree": 5, "disagree": 0, "too_close_to_tell": 10}, "mean_difference": 0.0333, "mean_absolute_difference_as_percent_of_the_mean_size": 0.4, "mean_absolute_difference_in_changes_between_members_as_percent_of_their_mean_size": 2.6}, "HSE06 against r²SCAN": {"on_each_member's_sign": {"agree": 6, "disagree": 0}, "on_each_pair's_order": {"agree": 5, "disagree": 0, "too_close_to_tell": 10}, "mean_difference": 0.617, "mean_absolute_difference_as_percent_of_the_mean_size": 3.8, "mean_absolute_difference_in_changes_between_members_as_percent_of_their_mean_size": 3.5}}}, {"quantity": "the mean over a film of the size of ⁷¹Ga's C_Q at the nearest metal to an H on metal at charge 0, in MHz", "methods_and_checks": ["Plane-wave PAW DFT in VASP 6.6.1, with the potentials In_d, Ga_d_GW, Zn, O and H, at 450 eV, in a periodic amorphous cell of about 72 metal atoms, made self-consistent at the one k-point (¼, ¼, ¼). Each run begins with a rough one in PBEsol, which in a charged cell gives a BRMIX warning, as it starts from neutral atoms. Every run is a single point at a structure that r²SCAN relaxed in our DFT code, in a cell that a learned potential had quenched. A defect's structure is a minimum from a search about one site. It needn't be the lowest there, nor its charge the stable one. The cell has one defect for about 100 O, and a uniform background cancels any charge. Its O are matched to the perfect film's by the least movement, which also names any vacant site, and a distance from the defect is from the nearest of that site and its H. r²SCAN and LAK are meta-GGAs, and HSE06 is a screened hybrid. A quadrupole coupling, as NMR sees it, is C_Q = eQV_zz/h, where V_zz is the largest principal value in size of the electric field gradient at the nucleus, with the atoms at rest and no spin. η is that tensor's asymmetry, from 0 to 1, and near 1 the sign of C_Q means little. Q is 2.85783 for ²H, −25.58 for ¹⁷O, 772 for ¹¹⁵In, 107 for ⁷¹Ga and 122 for ⁶⁷Zn, in mb (Pyykkö, Mol. Phys. 116, 1328, 2018), the last good to 8%. The cores are frozen, so their polarisation is left out. The atoms described are any H, any hydroxyl's O, the nearest metal to any H on metal and, where electrons are trapped, the nearby metal or pair of metals whose spheres gain most s electrons in r²SCAN. Beside an H, those must also match the metals that hold the electrons in our DFT code. If that leaves no O or no metal, the most changed one is added, which is that within 4 Å whose 1s level the defect moves most, up or down. In, Ga and Zn count as bonded to O within 2.65, 2.35 and 2.5 Å, and to H within 2.45, 2.2 and 2.25, and H to O within 1.3. Against PySCF's r²SCAN with all electrons in 11 small molecules, the gradients at In, Ga and Zn were on average 10 to 12% too small with the usual potentials, and 2 to 4% with semicore ones, which free the next s and p shells. With either they were about 4% too small at O, and 3% too large at H. In four cells of amorphous InGaZnO₄, semicore potentials raised In's by 10%, Ga's by 9% and Zn's by 4%. No value here is corrected for that. In five defects' cells with the usual potentials, a cutoff of 600 eV or four k-points moved an element's in r²SCAN by under 1% on average. No larger cell was tried, and no second code has repeated a film. Against seven measured couplings of Zn, Ga and O in crystalline oxides and hydroxides, r²SCAN's median miss was 20%, which misses our bar of 15%, LAK's 20% and HSE06's 18%. r²SCAN's were 20 to 26% too small at three Ga, 43% at the one Zn, and up to 17% too large at three O. With semicore potentials, which we tried afterwards, its median miss was 18%. We found none at In or H, or in a film. Sites with no such form, which can be most of them, give no value. Two sites that lead to one form count once, and a quantity is over those that have it in all its methods. The methods share their atoms, so they can agree on a difference that is only the sample's scatter."], "members": [{"member": "In:Ga:Zn = 0:1:0, cooled at 10 K/ps", "note": "Over 16 values, with a standard error of about 2.6.", "r²SCAN": 21.8, "LAK": 21.8, "HSE06": 22.3}, {"member": "In:Ga:Zn = 0:5:1, cooled at 10 K/ps", "note": "Over 16 values, with a standard error of about 1.5. In 2, the form leaves a lasting rearrangement of the film.", "r²SCAN": 19.6, "LAK": 19.7, "HSE06": 20.2}, {"member": "In:Ga:Zn = 0:2:1, cooled at 10 K/ps", "note": "Over 15 values, with a standard error of about 1.8.", "r²SCAN": 19.8, "LAK": 19.7, "HSE06": 20.2}, {"member": "In:Ga:Zn = 0:1:1, cooled at 10 K/ps", "note": "Over 9 values, with a standard error of about 2.4. In 4, the form leaves a lasting rearrangement of the film.", "r²SCAN": 20.0, "LAK": 19.9, "HSE06": 20.5}, {"member": "In:Ga:Zn = 0:1:2, cooled at 30 K/ps", "note": "Over 7 values, with a standard error of about 1.4. In 3, the form leaves a lasting rearrangement of the film.", "r²SCAN": 17.0, "LAK": 17.0, "HSE06": 17.4}, {"member": "In:Ga:Zn = 0:1:5, cooled at 30 K/ps", "note": "Over 6 values, with a standard error of about 2.8. In 4, the form leaves a lasting rearrangement of the film. In 1, the form lies over another that a wider search found at its site.", "r²SCAN": 13.8, "LAK": 13.8, "HSE06": 14.4}], "agreement": {"margin": 3.9, "all methods": {"on_each_member's_sign": {"agree": 6, "disagree": 0}, "on_each_pair's_order": {"agree": 5, "disagree": 0, "too_close_to_tell": 10}}, "LAK against r²SCAN": {"on_each_member's_sign": {"agree": 6, "disagree": 0}, "on_each_pair's_order": {"agree": 5, "disagree": 0, "too_close_to_tell": 10}, "mean_difference": -0.0167, "mean_absolute_difference_as_percent_of_the_mean_size": 0.3, "mean_absolute_difference_in_changes_between_members_as_percent_of_their_mean_size": null}, "HSE06 against r²SCAN": {"on_each_member's_sign": {"agree": 6, "disagree": 0}, "on_each_pair's_order": {"agree": 5, "disagree": 0, "too_close_to_tell": 10}, "mean_difference": 0.5, "mean_absolute_difference_as_percent_of_the_mean_size": 2.7, "mean_absolute_difference_in_changes_between_members_as_percent_of_their_mean_size": null}}}, {"quantity": "the mean over a film of the size of ⁶⁷Zn's C_Q at the nearest metal to an H on metal at charge 0, in MHz", "methods_and_checks": ["Plane-wave PAW DFT in VASP 6.6.1, with the potentials In_d, Ga_d_GW, Zn, O and H, at 450 eV, in a periodic amorphous cell of about 72 metal atoms, made self-consistent at the one k-point (¼, ¼, ¼). Each run begins with a rough one in PBEsol, which in a charged cell gives a BRMIX warning, as it starts from neutral atoms. Every run is a single point at a structure that r²SCAN relaxed in our DFT code, in a cell that a learned potential had quenched. A defect's structure is a minimum from a search about one site. It needn't be the lowest there, nor its charge the stable one. The cell has one defect for about 100 O, and a uniform background cancels any charge. Its O are matched to the perfect film's by the least movement, which also names any vacant site, and a distance from the defect is from the nearest of that site and its H. r²SCAN and LAK are meta-GGAs, and HSE06 is a screened hybrid. A quadrupole coupling, as NMR sees it, is C_Q = eQV_zz/h, where V_zz is the largest principal value in size of the electric field gradient at the nucleus, with the atoms at rest and no spin. η is that tensor's asymmetry, from 0 to 1, and near 1 the sign of C_Q means little. Q is 2.85783 for ²H, −25.58 for ¹⁷O, 772 for ¹¹⁵In, 107 for ⁷¹Ga and 122 for ⁶⁷Zn, in mb (Pyykkö, Mol. Phys. 116, 1328, 2018), the last good to 8%. The cores are frozen, so their polarisation is left out. The atoms described are any H, any hydroxyl's O, the nearest metal to any H on metal and, where electrons are trapped, the nearby metal or pair of metals whose spheres gain most s electrons in r²SCAN. Beside an H, those must also match the metals that hold the electrons in our DFT code. If that leaves no O or no metal, the most changed one is added, which is that within 4 Å whose 1s level the defect moves most, up or down. In, Ga and Zn count as bonded to O within 2.65, 2.35 and 2.5 Å, and to H within 2.45, 2.2 and 2.25, and H to O within 1.3. Against PySCF's r²SCAN with all electrons in 11 small molecules, the gradients at In, Ga and Zn were on average 10 to 12% too small with the usual potentials, and 2 to 4% with semicore ones, which free the next s and p shells. With either they were about 4% too small at O, and 3% too large at H. In four cells of amorphous InGaZnO₄, semicore potentials raised In's by 10%, Ga's by 9% and Zn's by 4%. No value here is corrected for that. In five defects' cells with the usual potentials, a cutoff of 600 eV or four k-points moved an element's in r²SCAN by under 1% on average. No larger cell was tried, and no second code has repeated a film. Against seven measured couplings of Zn, Ga and O in crystalline oxides and hydroxides, r²SCAN's median miss was 20%, which misses our bar of 15%, LAK's 20% and HSE06's 18%. r²SCAN's were 20 to 26% too small at three Ga, 43% at the one Zn, and up to 17% too large at three O. With semicore potentials, which we tried afterwards, its median miss was 18%. We found none at In or H, or in a film. Sites with no such form, which can be most of them, give no value. Two sites that lead to one form count once, and a quantity is over those that have it in all its methods. The methods share their atoms, so they can agree on a difference that is only the sample's scatter."], "members": [{"member": "In:Ga:Zn = 0:1:1, cooled at 10 K/ps", "note": "Over 7 values, with a standard error of about 2.3. In 2, the form leaves a lasting rearrangement of the film.", "r²SCAN": 19.5, "LAK": 19.8, "HSE06": 20.1}, {"member": "In:Ga:Zn = 0:1:2, cooled at 30 K/ps", "note": "Over 7 values, with a standard error of about 5.0. In 3, the form leaves a lasting rearrangement of the film.", "r²SCAN": 25.4, "LAK": 25.7, "HSE06": 26.2}, {"member": "In:Ga:Zn = 0:1:5, cooled at 30 K/ps", "note": "Over 10 values, with a standard error of about 3.5. In 6, the form leaves a lasting rearrangement of the film. In 1, the form lies over another that a wider search found at its site.", "r²SCAN": 21.9, "LAK": 22.4, "HSE06": 22.6}], "agreement": {"margin": 7.0, "all methods": {"on_each_member's_sign": {"agree": 3, "disagree": 0}, "on_each_pair's_order": {"agree": 0, "disagree": 0, "too_close_to_tell": 3}}, "LAK against r²SCAN": {"on_each_member's_sign": {"agree": 3, "disagree": 0}, "on_each_pair's_order": {"agree": 0, "disagree": 0, "too_close_to_tell": 3}, "mean_difference": 0.367, "mean_absolute_difference_as_percent_of_the_mean_size": 1.6, "mean_absolute_difference_in_changes_between_members_as_percent_of_their_mean_size": null}, "HSE06 against r²SCAN": {"on_each_member's_sign": {"agree": 3, "disagree": 0}, "on_each_pair's_order": {"agree": 0, "disagree": 0, "too_close_to_tell": 3}, "mean_difference": 0.7, "mean_absolute_difference_as_percent_of_the_mean_size": 3.1, "mean_absolute_difference_in_changes_between_members_as_percent_of_their_mean_size": null}}}]}